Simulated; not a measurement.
{"formula": "Rb3TlSb2", "space_group": "Ibam", "property": "electric field gradients and quadrupole couplings", "method": {"name": "r²SCAN+rVV10", "program": "dft", "known_error": "In our tests on 74 crystals, 83 quadrupole couplings of various elements lay typically 10% from the measured ones, and within 25% four times in five, though small ones can be far off."}, "notes": ["The gradients are for atoms at rest. Vzz is the tensor's principal value of largest size. A coupling is the size of eQVzz/h, for the isotope's tabulated quadrupole moment Q (Stone, IAEA, INDC(NDS)-0833, 2021). A site's number counts its element's sites in the structure's order.", "Spin–orbit coupling is left out, which can move the gradients at and beside Tl and Sb. In our tests it moved some heavy elements' by next to nothing, and Bi's in Bi₂Se₃ by over half.", "We haven't compared a gradient at Tl with measurement, so the known error doesn't cover it.", "The remaining notes are on the crystal's structure and ground state.", "Without spin–orbit coupling, a narrow gap in r²SCAN+rVV10 of a compound of Sb, Te, Hg or Tl can be too wide as well as too narrow.", "With spin–orbit coupling a gap in r²SCAN+rVV10 is usually too narrow, so it needn't be nearer the real one than the gap without."], "structure": {"cell": {"a": 8.638, "b": 15.672, "c": 7.676}, "sites": [["Rb", "4a", 0, 0, 0.25], ["Rb", "8j", 0.2054, 0.329, 0], ["Tl", "4b", 0.5, 0, 0.25], ["Sb", "8j", 0.193, 0.6, 0]], "relaxed_in": "r²SCAN+rVV10", "starting_structure": "a calculated one from the Alexandria database"}, "values": {"sites": {"Rb1": {"Vzz_1e21_V_per_m2": -5.34, "asymmetry": 0.61, "isotope": "87Rb", "quadrupole_coupling_size_MHz": 17.2, "highest_NQR_line_MHz": 9.14}, "Rb2": {"Vzz_1e21_V_per_m2": -4.88, "asymmetry": 0.43, "isotope": "87Rb", "quadrupole_coupling_size_MHz": 15.8, "highest_NQR_line_MHz": 8.12}, "Tl": {"Vzz_1e21_V_per_m2": -1.31, "asymmetry": 0.69}, "Sb": {"Vzz_1e21_V_per_m2": -31.8, "asymmetry": 0.23, "Vzz_axis": "at 89° to its shortest bond (to Tl)", "isotope": "121Sb", "quadrupole_coupling_size_MHz": 418, "highest_NQR_line_MHz": 124}}}, "ground_state": {"method": "r²SCAN+rVV10", "program": "dft", "energy_above_hull_meV_per_atom": 28, "magnetic_order": "none"}, "notes_on_the_results": {"notes": ["By Löwdin's projections, Sb's p orbital along the axis of Vzz holds 1.68 electrons, and the two across it 1.23 each on average. These counts move charge from anions to cations, so they compare only between sites with like neighbours, and to about 0.03 electron. In our tests such counts followed large changes of a gradient, but not always those of about 10%."]}, "run_times": {"this_property": ["r²SCAN+rVV10 single point with electric field gradients (12 atoms, 75 k-points): 49 s on 4 vCPUs (Intel Xeon).", "r²SCAN+rVV10 single point (12 atoms, 75 k-points): 63 s on 4 vCPUs (Intel Xeon).", "Together these used 7.5 vCPU-minutes."]}}